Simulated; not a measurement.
{"formula": "CaSb2F8", "space_group": "C2/m", "property": "refractive index and optical absorption", "method": {"name": "r²SCAN+rVV10 by independent particles, moved to HSE06's gap, without excitons, local fields, phonons or spin–orbit coupling", "program": "dft", "known_error": "In our tests on 54 crystals with direct gaps over 1.2 eV, it missed the refractive index measured below the gap by 3% on average, while Abbe numbers were about a quarter too high, and absorption near the edge was often only half the measured."}, "notes": ["Local fields would lower the index and the absorption most for light polarised perpendicular to its layers. In our tests on four layered semiconductors, that index less the one within the layers was 0.2 to 0.6 too high, so a large birefringence may be half the real one, and a small one many times too small or of the wrong sign. If p, d or f levels of Sb form a band edge, spin–orbit coupling mixes them, which can brighten a weak or forbidden transition, though not one that parity forbids, and can shrink the spread between polarisations.", "The onsets rest on HSE06's gap, which is too narrow in such halides, and leave out excitons, which lower a real edge and so take back part of that error. In our tests on five, that gap lay from 1.5 eV under the measured edge of absorption to 0.3 above it.", "Coordinates of k are in the reciprocal axes of the conventional cell.", "The remaining notes are on the crystal's structure and ground state.", "The gap of a halide in r²SCAN+rVV10 is typically 25 to 35% too narrow, by our tests."], "values": {"refractive_index_at_long_wavelengths": 1.63, "electronic_permittivity": 2.65, "refractive_index_at_589_nm": 1.65, "refractive_index_at_589_nm_by_polarisation": {"at 16° from c": 1.6, "along b": 1.67, "at 33° from a": 1.68}, "birefringence_at_long_wavelengths": 0.07, "birefringence_at_589_nm": 0.077, "abbe_number": 40, "onset_of_direct_absorption_at_1_per_μm_eV": 6.15, "onset_above_band_gap_eV": 0.33, "onset_of_direct_absorption_at_10_per_μm_eV": 6.36, "direct_absorption_at_589_nm_per_μm": 0, "efficiency_of_an_ideal_solar_cell_0.5_μm_thick_by_direct_absorption_percent": 0.0}, "structure": {"cell": {"a": 9.615, "b": 7.192, "c": 5.158, "beta": 106.9}, "sites": [["Ca", "2a", 0, 0, 0], ["Sb", "4i", 0.3389, 0, 0.6805], ["F", "4i", 0.1377, 0, 0.7041], ["F", "4i", 0.3891, 0, 0.0806], ["F", "8j", 0.1554, 0.2121, 0.2395]], "relaxed_in": "r²SCAN+rVV10", "starting_structure": "a calculated one from the Alexandria database"}, "ground_state": {"method": "r²SCAN+rVV10", "program": "dft", "energy_above_hull_meV_per_atom": 23, "magnetic_order": "none"}, "notes_on_the_results": {"notes": ["Every transition is moved up by 0.85 eV, which makes the least direct gap 5.98 eV, as in HSE06. The band gap in HSE06 is 5.82 eV, and without phonons nothing is absorbed between the two.", "The transition across r²SCAN+rVV10's least direct gap, at the zone-boundary point k = (0, 0, 0.5), is forbidden or nearly so: its Kane energy 2|p|²/m is under 0.01 eV. The first transition at that point whose mean Kane energy is 1 eV or more lies 0.38 eV higher.", "Some polarisation reaches 1 per μm at 6.05 eV, and at 6.31 eV all of them do, a spread of 0.26 eV. The first polarisation lies at 41° from c and the last at 12° from c, 53° apart.", "Up to 13 eV, the mean ε₂, smoothed, has 5 peaks, of which the lowest in energy and the most prominent are 3.3 at 6.7 eV, 3.2 at 8.3 eV, 2.4 at 9.1 eV and 2.4 at 11.7 eV."]}, "run_times": {"this_property": ["HSE06 single point with band energies (11 atoms, 36 k-points, bands at 6 k-points): 17 s on 16 vCPUs (Intel Xeon).", "r²SCAN+rVV10 single point with independent-particle optics, 2 runs (11 atoms, 105 k-points): 26 s (1 k-point for the optics, 28 empty bands) and 3.5 min (41 empty bands) on 4 vCPUs (AMD EPYC).", "Together these used 20 vCPU-minutes."]}}